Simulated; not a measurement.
{"formula": "NiRh3Ir3", "space_group": "P6_3/m", "property": "plasma frequency and Fermi velocity", "method": {"name": "r²SCAN", "program": "The DFT code and BoltzTraP2 26.3.1", "known_error": "In our tests on 28 metals, its plasma frequencies missed the measured ones by 13% in the median and were mostly too high, most of all in the magnets Fe and FeSn, at 1.7 and 2.6 times the measured."}, "notes": ["BoltzTraP2 interpolated the bands from 2508 irreducible k-points. The sums over the Fermi surface are at 300 K, without spin–orbit coupling. The plasma frequency is Drude's, unscreened. All electrons are taken to have one mean free path λ, which isn't calculated. Correlations that make electrons heavier are left out.", "These are the figures of the magnetic order that is given, and can change much with that order.", "The remaining notes are on the crystal's structure and ground state.", "r²SCAN can give a metal moments that are too large, or that the real one lacks, and can choose the wrong order."], "structure": {"cell": {"a": 7.107, "c": 4.347}, "sites": [["Ni", "2c", "1/3", "2/3", 0.25], ["Rh", "6h", 0.0522, 0.2415, 0.25], ["Ir", "6h", 0.483, 0.3858, 0.25]], "relaxed_in": "r²SCAN", "starting_structure": "a calculated one from the Alexandria database"}, "values": {"plasma_frequency_eV": 3.72, "rms_fermi_velocity_1e5_m_per_s": 2.38, "resistivity_times_mean_free_path_1e-16_ohm_m2": 9.57, "lowest_plasma_frequency_eV": 2.83, "highest_plasma_frequency_eV": 5.06, "resistivity_times_mean_free_path_along_best_axis_1e-16_ohm_m2": 5.42, "resistivity_times_mean_free_path_along_worst_axis_1e-16_ohm_m2": 15.5, "spin_polarisation_of_current_percent": -30}, "ground_state": {"method": "r²SCAN", "program": "dft", "energy_above_hull_meV_per_atom": 78, "magnetic_order": "ferromagnetic"}, "notes_on_the_results": {"notes": ["The plasma frequency is 2.83 eV in the ab plane and 5.06 along c, with a root mean square of 3.72.", "The resistivity times λ is 15.5 × 10⁻¹⁶ Ω m² in the ab plane and 5.42 along c, with a harmonic mean of 9.57.", "The mean plasma frequency is 2.21 eV for the majority spin and 3.00 eV for the minority spin, which add in squares. In these sums the two spins have 0.68 and 0.59 states per eV and atom, with root-mean-square velocities of 1.93 and 2.82 × 10⁵ m/s. With one relaxation time, the current's spin polarisation is 30%, in favour of the minority spin."]}, "run_times": {"this_property": ["r²SCAN single point with band energies, 18 runs (14 atoms, 576 k-points, spin-polarised): from 38 s (bands at 54 k-points) to 2.8 min (bands at 320 k-points) on 16 vCPUs, summing to 27 min.", "BoltzTraP2, band interpolation and Boltzmann transport, 5 runs (14 atoms): from 8 s (27 bands, 144 irreducible k-points) to 82 s (31 bands, 2,508 irreducible k-points) on 4 vCPUs (AMD EPYC), summing to 2.2 min.", "Together these used 7.3 vCPU-hours."]}}